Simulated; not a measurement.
{"formula": "UZr3N4", "space_group": "P2/c", "property": "orbital make-up of the electronic states", "method": {"name": "r²SCAN, with Löwdin's projections of the states", "program": "our DFT code", "known_error": "In our tests on 61 crystals, our DFT code and VASP agreed within 0.05 eV on a centre and 1 point on a share nine times in ten, but another choice of orbitals often changes a share by 10 to 60% of itself, and typically moves a centre by 0.1 eV, or by 0.3 for an early metal's d and 0.7 for a metal's p."}, "notes": ["Our DFT code projects the states on free atoms' orbitals, made orthogonal by Löwdin's method, and our own script averages over energy, so counts and shares are approximate.", "A shell's centre is the mean energy of the middle 80% of its filled states, over all its element's atoms, and its marks are the means around their 10% and 90% points. Its count includes its share of the bonds, so a formally empty shell has one too.", "What a shell has below the lowest energy that is counted, as in the 2s bands of N, O and F, is left out, so its count can be short.", "Energies are from the Fermi level, and states are counted down to −12 eV. A shell may have gaps between its marks, so its centre is a mean and needn't be a level. Weight in a distant band can pull a mark far out, and the centre too.", "In reality the 5f states of U are much changed by spin–orbit coupling and by correlation, which are left out, so their figures are only a rough guide.", "Densities of states are of both spins, and are converged to about 5%, except beside narrow peaks and in dips. Those at the Fermi level are averaged over about 0.1 eV, so beside a steep edge they take in its tail.", "The rest of the states lies in shells that aren't named, such as most elements' outer s, or in no orbital, as between the atoms. Most metals' empty p shells aren't projected on, so their neighbours' counts and shares take in part of that weight.", "The d shell of U is wide enough to take in part of the neighbours' states, so its weight in the filled states and at the Fermi level can be too high.", "The remaining notes are on the crystal's structure and ground state.", "A partly filled 5f shell has several states in r²SCAN, and a calculation can end in one that is up to 0.1 eV per atom above the lowest, with another gap and another ranking of the magnetic orders. In our tests, r²SCAN's volumes for metals with moments on uranium ran from 4% too small to 7% too large. In our tests against measurement, r²SCAN bound U₂N₃ too strongly, by 0.12 to 0.15 eV per atom, though it had UN's formation energy right.", "DFT can miss strong correlation in the 5f bands of uranium, so the real states at the Fermi level may be quite different.", "r²SCAN can give a metal moments that are too large, or that the real one lacks, and can choose the wrong order."], "caution": "The crystal's structure or ground state is in some doubt; see the notes after the results.", "structure": {"cell": {"a": 5.747, "b": 6.571, "c": 5.687, "beta": 109.29}, "sites": [["U", "2e", 0, 0.1255, 0.25], ["Zr", "2e", 0, 0.6261, 0.25], ["Zr", "2f", 0.5, 0.3784, 0.25], ["Zr", "2f", 0.5, 0.8727, 0.25], ["N", "4g", 0.2534, 0.3765, 0.5009], ["N", "4g", 0.2613, 0.1298, 0.0027]], "relaxed_in": "r²SCAN", "starting_structure": "a calculated one from the Alexandria database"}, "values": {"filled_shells": {"U 6d": {"electrons_per_atom": 2.0, "centre_eV": -4.47, "lower_mark_eV": -6.6, "upper_mark_eV": -0.9}, "U 5f": {"electrons_per_atom": 2.9, "centre_eV": -1.32, "lower_mark_eV": -4.8, "upper_mark_eV": -0.2}, "Zr 4d": {"electrons_per_atom": 2.4, "centre_eV": -3.76, "lower_mark_eV": -6.2, "upper_mark_eV": -0.5}, "N 2p": {"electrons_per_atom": 4.0, "centre_eV": -4.94, "lower_mark_eV": -6.4, "upper_mark_eV": -3.5}}, "states_at_the_fermi_level_per_eV_per_atom": 0.51, "mean_states_per_eV_per_atom_in_ranges_from_the_fermi_level": {"−1.5 to 0 eV": 0.39, "−0.3 to 0 eV": 0.5, "0 to 0.3 eV": 0.58, "0 to 1.5 eV": 0.79}, "shares_at_the_fermi_level_percent": {"U 5f": 48, "Zr 4d": 36, "N 2p": 8, "U 6d": 6, "the rest": 2}, "states_at_the_fermi_level_per_eV_per_atom_of_its_element": {"U 6d": 0.24, "U 5f": 1.97, "Zr 4d": 0.49, "N 2p": 0.085}}, "ground_state": {"method": "r²SCAN", "program": "our DFT code", "energy_above_hull_meV_per_atom": 38, "magnetic_order": "antiferromagnetic", "kind_of_order_is_decided_in_this_method": false}, "notes_on_the_results": {"notes": ["Within 1.5 eV of the Fermi level the density of states, per eV and atom and averaged over about 0.1 eV, is highest (1.10) at +1.20 eV. Within 1.5 eV of the Fermi level it is lowest (0.21) at the lower end of that range.", "The remaining notes are on the crystal's structure and ground state.", "The ground state's moments on uranium are the spins alone, without the orbital moments that spin–orbit coupling brings. The real moments on uranium, and their order, may be quite different, and in many such metals they vanish.", "The magnetic order is undecided, since the lowest states are too close to rank with confidence."]}, "run_times": {"this_property": ["Our DFT code, r²SCAN single point with density of states (32 atoms, 175 k-points, 768-point k-mesh for the density of states, spin-polarised): 16 min on 16 vCPUs (Intel Xeon)."]}}